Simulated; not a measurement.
{"formula": "Co2Pd4As3", "space_group": "Amm2", "property": "optical response and colour of a metal", "method": {"name": "r²SCAN", "program": "dft", "known_error": "In our tests on 21 metals, its reflectance near 633 nm missed the measured one by 4 percentage points in the median, but by 19 to 28 in copper, TiN and AuAl₂, and in an earlier test by 38 in VN."}, "notes": ["The spectrum is that of independent particles, without local fields or spin–orbit coupling. The free electrons' damping isn't calculated, but taken as 0.1 eV. The transitions between bands are smeared by 0.1 eV, and their lifetimes, which would smooth peaks and dips, are left out.", "A reflectance is a flat surface's at normal incidence, and the colour is that of its mirror reflection in daylight. They and ε are means over polarisations. The film is free-standing and has that mean ε, and the sunlight is AM1.5G. The sphere is far smaller than the wavelength, and a value for a range is a mean over photon energy.", "The lowest plasmon is taken as the first energy at which ε₁ rises through zero with an ε₂ under 2, or under 5 if that zero is sharp. The strongest peak of energy loss can lie far higher. Over 8 eV ε₁ often grazes zero, so the plasmon can be many eV wide, and another zero could have counted. Its energy hasn't been tested against measurement.", "The remaining notes are on the crystal's structure and ground state.", "r²SCAN puts the magnetic metals Cr, Fe and Co too low in energy beside many of their compounds, so one that has been made can seem unstable, most of all where that element is among its competing phases."], "structure": {"cell": {"a": 3.687, "b": 10.706, "c": 6.424}, "sites": [["Co", "4d", 0, 0.1291, 0], ["Pd", "2a", 0, 0, 0.3891], ["Pd", "2b", 0.5, 0, 0.7251], ["Pd", "4e", 0.5, 0.1994, 0.3347], ["As", "2b", 0.5, 0, 0.1056], ["As", "4d", 0, 0.1751, 0.6469]], "relaxed_in": "r²SCAN", "starting_structure": "a calculated one, made by putting other elements into a structure from the Materials Project or the Crystallography Open Database and relaxing it with the learned potential PET-OMat"}, "values": {"unscreened_plasma_energy_of_free_electrons_eV": 3.23, "least_unscreened_plasma_energy_over_polarisations_eV": 2.35, "polarisation_of_plasmon_and_onset": "along c", "lowest_plasmon_eV": 19.0, "interband_onset_eV": null, "reflectance_percent": {"450 nm": 52, "550 nm": 53, "633 nm": 53, "650 nm": 53}, "permittivity_at_633_nm": {"ε1": 2.1, "ε2": 21}, "interband_ε2": {"0.5 eV": 35, "0.75 eV": 39, "1 eV": 37, "1.25 eV": 33, "1.5 eV": 27, "2 eV": 21, "3 eV": 13, "5 eV": 6.9}, "colour_CIELAB": {"L*": 78, "a*": -1, "b*": 1, "C*": 2}, "sunlight_absorbed_by_an_opaque_piece_percent": 44, "daylight_through_a_10_nm_film_percent": 22, "width_of_hyperbolic_range_eV": 0.0, "absorption_of_a_small_sphere_in_water_um2_per_um3": {"400 to 700 nm": 15, "700 to 1350 nm": 4.7}, "mean_interband_ε2_from_800_to_2500_nm": 35}, "ground_state": {"method": "r²SCAN", "program": "dft", "energy_above_hull_meV_per_atom": 49, "magnetic_order": "none"}, "notes_on_the_results": {"notes": ["The free electrons' plasma energy is 3.23 eV (2.3 along a, 3.4 along b and 3.7 along c). The plasmon is given for light polarised along c, where the crystal conducts best. That polarisation's ε₁ first rises through zero at 0.57 eV, but with an ε₂ of 35 that is too damped to count as a plasmon. The lowest zero that is sharp, or has little loss, is the plasmon at 19.00 eV.", "Up to 8 eV, the mean ε₂ of the transitions between bands has local peaks of 40 at 0.8 eV and 8.1 at 5.9 eV. For light polarised along c, the ε₂ of the transitions between bands is already over 1 at 0.3 eV, the lowest energy that is looked at, so no onset is given. A clear window, in which it stays under 1 just above the plasmon, is looked for only where the plasmon lies under 5 eV.", "At 633 nm, depending on the polarisation, it reflects 50% along a, 57% along b and 52% along c, a contrast of 7 points.", "The absorption of a small sphere of it in water has no strong, clear peak between 0.5 and 5 eV, but rises to 55 μm² per μm³ by 5 eV. The sphere's plasmon needs ε₁ near −3.5 and a small ε₂.", "From 5.99 eV to 7.11 eV, ε₁ is negative for one polarisation and positive for another, and that is the widest of several such stretches. But to count as hyperbolic it has to be larger in size than ε₂ in both, and no such range is 0.05 eV wide. Within that stretch it comes nearest at 6.19 eV, where ε is 1.0 + 7.1i along a, −1.2 + 8.2i along b and 0.33 + 8.2i along c."]}, "run_times": {"this_property": ["r²SCAN single point with independent-particle optics (9 atoms, 448 k-points, 112-point k-mesh for the optics, 147 bands, k·p interpolation between the k-points): 2.1 min on 4 vCPUs (AMD EPYC)."]}}